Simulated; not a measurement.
{"formula": "La3GaSi3", "space_group": "Imm2", "property": "plasma frequency and Fermi velocity", "method": {"name": "r²SCAN", "program": "The DFT code and BoltzTraP2 26.3.1", "known_error": "In our tests on 28 metals, its plasma frequencies missed the measured ones by 13% in the median and were mostly too high, most of all in the magnets Fe and FeSn, at 1.7 and 2.6 times the measured."}, "notes": ["BoltzTraP2 interpolated the bands from 1449 irreducible k-points. The sums over the Fermi surface are at 300 K, without spin–orbit coupling. The plasma frequency is Drude's, unscreened. All electrons are taken to have one mean free path λ, which isn't calculated. Correlations that make electrons heavier are left out.", "These are the figures of the magnetic order that is given, and can change much with that order.", "The remaining notes are on the crystal's structure and ground state.", "r²SCAN can give a metal moments that are too large, or that the real one lacks, and can choose the wrong order."], "caution": "The crystal's structure or ground state is in some doubt; see the notes after the results.", "structure": {"cell": {"a": 4.059, "b": 4.54, "c": 18.639}, "sites": [["La", "2a", 0, 0, 0], ["La", "2a", 0, 0, 0.3698], ["La", "2b", 0, 0.5, 0.6822], ["Ga", "2b", 0, 0.5, 0.2491], ["Si", "2a", 0, 0, 0.5466], ["Si", "2a", 0, 0, 0.8231], ["Si", "2b", 0, 0.5, 0.1185]], "relaxed_in": "r²SCAN", "starting_structure": "a calculated one from the Alexandria database"}, "values": {"plasma_frequency_eV": 2.82, "rms_fermi_velocity_1e5_m_per_s": 4.1, "resistivity_times_mean_free_path_1e-16_ohm_m2": 26.8, "lowest_plasma_frequency_eV": 2.1, "highest_plasma_frequency_eV": 3.67, "resistivity_times_mean_free_path_along_best_axis_1e-16_ohm_m2": 17.3, "resistivity_times_mean_free_path_along_worst_axis_1e-16_ohm_m2": 46.4, "spin_polarisation_of_current_percent": 13}, "ground_state": {"method": "r²SCAN", "program": "dft", "energy_above_hull_meV_per_atom": 7, "magnetic_order": "ferromagnetic", "kind_of_order_is_decided_in_this_method": false}, "notes_on_the_results": {"notes": ["The plasma frequency is 3.67 eV along a, 2.45 along b and 2.10 along c, with a root mean square of 2.82.", "The resistivity times λ is 17.3 × 10⁻¹⁶ Ω m² along a, 30.7 along b and 46.4 along c, with a harmonic mean of 26.8.", "The mean plasma frequency is 2.12 eV for the majority spin and 1.86 eV for the minority spin, which add in squares. In these sums the two spins have 0.20 and 0.24 states per eV and atom, with root-mean-square velocities of 4.56 and 3.67 × 10⁵ m/s. With one relaxation time, the current's spin polarisation is 13%, in favour of the majority spin.", "The remaining notes are on the crystal's structure and ground state.", "The magnetic order is undecided, since the lowest states are too close to rank with confidence."]}, "run_times": {"this_property": ["r²SCAN single point with band energies, 7 runs (7 atoms, 512 k-points, spin-polarised): from 29 s (bands at 93 k-points) to 1.8 min (bands at 1,449 k-points) on 16 vCPUs (AMD EPYC), summing to 5.8 min.", "BoltzTraP2, band interpolation and Boltzmann transport, 4 runs (7 atoms, 9 bands): from 4 s (93 irreducible k-points) to 11 s (1,449 irreducible k-points) on 4 vCPUs (Intel Xeon), summing to 25 s.", "Together these used 94 vCPU-minutes."]}}